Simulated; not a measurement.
{"formula": "TlNbOI4", "space_group": "C2", "property": "spin–orbit splittings at the band edges", "method": {"name": "r²SCAN with spin–orbit coupling", "program": "dft", "known_error": "In our tests on 11 semiconductors with no atom heavier than tellurium, r²SCAN's split-off energies were typically 5% under the measured ones (in Carrier and Wei, arXiv:cond-mat/0403409), while its gaps are usually too narrow, and its spin splittings have had only one test against measurement (Sakano et al., arXiv:1205.3005)."}, "notes": ["The bands, and so the gap, were made self-consistent with spin–orbit coupling, with no atom moved.", "Coordinates of k are in the reciprocal axes of the conventional cell.", "The remaining notes are on the crystal's structure and ground state.", "With spin–orbit coupling a gap in r²SCAN+rVV10 is usually too narrow, so it needn't be nearer the real one than the gap without."], "caution": "Some of these results are doubtful; see the notes after them.", "values": {"r²SCAN_gap_without_the_coupling_eV": 0.66, "r²SCAN_gap_with_the_coupling_eV": 0.45, "valence_top_at": "near k = (0.04, 0, −0.5)", "conduction_bottom_at": "near k = (0.47, 0.5, 0.01)", "valence_spin_splitting_meV": 8, "valence_spin_splitting_coefficient_α_eV_Å": 0.24, "conduction_spin_splitting_meV": 1, "conduction_spin_splitting_coefficient_α_eV_Å": 0.1}, "structure": {"cell": {"a": 14.389, "b": 4.022, "c": 8.156, "beta": 106.8}, "sites": [["Tl", "2a", 0, 0, 0], ["Nb", "2b", 0, 0.561, 0.5], ["O", "2b", 0, 0.0017, 0.5], ["I", "4c", 0.1414, 0.4936, 0.3314], ["I", "4c", 0.1445, 0.4945, 0.8114]], "relaxed_in": "r²SCAN+rVV10", "starting_structure": "a calculated one, made by putting other elements into a structure from the Materials Project or the Crystallography Open Database and relaxing it with the learned potential PET-OMat"}, "ground_state": {"method": "r²SCAN+rVV10", "program": "dft", "energy_above_hull_meV_per_atom": 0, "magnetic_order": "none"}, "notes_on_the_results": {"notes": ["r²SCAN's gap with the coupling, 0.45 eV, is well under HSE06's with spin–orbit coupling, 0.78, which can make the spin splittings many times too large.", "Without the coupling, the valence edge at the zone-boundary point k = (0, 0, 0.5) has three levels within 525 meV. With it, the second pair of levels there lies 307 meV lower than the first, and the third 651 meV lower. The closest fit to one threefold level has a split-off energy of 335 meV. That doesn't count as a value, since levels so far apart may be unrelated, and fit by chance.", "Without the coupling, the conduction edge isn't a threefold level that lies clear of the other bands, so it gets no split-off energy.", "Spins at the valence edge: the band's two branches lie 8.0 meV apart. The edge lies 0.019 Å⁻¹ from the zone-boundary point k = (0, 0, 0.5), where time reversal makes them meet, and 2.2 meV higher than the band there. Near that point they part by 2αk, with a linear coefficient α of 0.24 eV Å along [2 0 3], 0.10 roughly along [1 0 −2], and next to nothing at right angles to both. The spins turn the opposite way to k as k goes round the point, in Dresselhaus's pattern. Their component along any one axis makes up at most 88% of their squared length, with each direction of k weighted by its splitting squared. But the spin–orbit field that splits the branches keeps less to one axis than the spins do, since they follow it more fully along some axes than along others. The field's share, which is the largest α² over the sum of α² along α's three principal axes, is 84%, and counts as the overall share. Rashba's pattern makes up 10% of the spins' squared length, with the same weights.", "Spins at the conduction edge: the band's two branches lie 1.1 meV apart. The edge lies 0.015 Å⁻¹ from the zone-boundary point k = (0.5, 0.5, 0), where time reversal makes them meet, and under 1 meV lower than the band there. Near that point they part by 2αk, with a linear coefficient α of 0.10 eV Å along [0 0 1] and next to nothing across it. The edge was found in a direction in which α is under 0.05 eV Å. The spins keep mostly to one axis, roughly along [2 −1 1]. Their component along it makes up 99% of their squared length, with each direction of k weighted by its splitting squared. Rashba's pattern makes up 52% of the spins' squared length, with the same weights.", "The remaining notes are on the crystal's structure and ground state.", "At its size, the gap in r²SCAN+rVV10 is typically 20 to 40% too narrow, by our tests, and can be under half the real one."]}, "run_times": {"this_property": ["r²SCAN single point, 2 runs (7 atoms): 9 s (48 k-points) and 24 s (200 k-points) on 4 vCPUs.", "r²SCAN single point with band energies, 2 runs (7 atoms, 108 k-points): 21 s (bands at 32 k-points) and 61 s (bands at 180 k-points) on 4 vCPUs (Intel Xeon).", "r²SCAN+SOC single point with band energies (7 atoms, 80 k-points, with a search for the band edges over many further k-points): 62 s on 16 vCPUs (Intel Xeon).", "Together these used 24 vCPU-minutes."]}}